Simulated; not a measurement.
{"formula": "Ti7NbN8", "space_group": "Fm-3m", "property": "vacancy", "of": {"defect": "Nb vacancy", "charge": 0}, "method": {"name": "r²SCAN supercell, relaxed in a fixed cell", "program": "dft", "known_error": "In 25 pure metals the vacancy's energy was 0.3 eV from the measured one on average and up to 1.1 eV off; no alloy or metallic compound was checked, and of magnetic compounds only two oxides, whose O vacancies were 0.3 and 0.9 eV too high."}, "notes": ["It is in a supercell of 96 atoms that repeats every 10.4 Å.", "In the compound the chemical potential of Nb is at most its element's, and wherever it is lower, the vacancy costs less by as much."], "structure": {"cell": {"a": 8.515}, "sites": [["Ti", "4a", 0, 0, 0], ["Ti", "24d", 0, 0.25, 0.25], ["Nb", "4b", 0.5, 0.5, 0.5], ["N", "8c", 0.25, 0.25, 0.25], ["N", "24e", 0.2461, 0, 0]], "relaxed_in": "r²SCAN", "starting_structure": "an ordered model of a disordered alloy, made by putting other elements into a structure from the Materials Project or the Crystallography Open Database and relaxing it with the learned potential PET-OMat"}, "values": {"formation_energy_with_its_atom_put_in_its_element_eV": 1.38, "the_same_with_no_atom_moved_eV": 2.21, "element_as": "bcc Nb (space group Im-3m)", "change_of_net_moment_muB": 0.0}, "ground_state": {"method": "r²SCAN", "program": "dft", "energy_above_hull_meV_per_atom": 27, "magnetic_order": "none"}, "notes_on_the_results": {"notes": ["Relaxing moves the nearest atoms: 6 N by 0.02 Å outwards on average.", "A learned potential (PET-OMat) gave DFT its first guess, and found no other low minimum by pushing the atoms around this vacancy."]}, "run_times": {"this_property": ["The learned potential PET-OMat, relaxations of a supercell with a vacancy (95 atoms, 1 defect position): 24 s on 16 vCPUs (Intel Xeon).", "r²SCAN relaxation in a fixed cell, 2 runs (3×3×3 k-mesh, 5 steps): 43 s (95 atoms) and 50 s (96 atoms) on 16 vCPUs (AMD EPYC).", "r²SCAN single point, 4 runs (95 atoms): from 28 s (3×3×3 k-mesh) to 2.4 min (180 k-points) on 16 vCPUs (AMD EPYC), summing to 5.1 min.", "r²SCAN single point, 2 runs (16 atoms): 14 s (162 k-points) and 63 s (1,080 k-points) on 4 vCPUs (AMD EPYC).", "Together these used 2.0 vCPU-hours.", "Its runs, timed or not, include those on the perfect crystal, but not any shared ones behind its element's energy."]}}